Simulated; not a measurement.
{"formula": "Pu4Fe3Al16", "space_group": "P4/mmm", "property": "magnetic ground state among collinear orders", "method": {"name": "r²SCAN", "program": "dft", "known_error": "On compounds of Ce, Yb and the actinides in our tests, it told rightly whether a magnet has a net moment or is an antiferromagnet in 29 of 41, and gave moments to 30 of 43 that have no magnetic order."}, "notes": ["The moments are spins alone, and a site's is that within a sphere whose radius is about 0.4 of its atom's shortest bond.", "A label such as Fe1 counts that element's sites, in the structure's order.", "The values with spin–orbit coupling rest on a further run, with no atom moved and the spins started along c. All the others leave it out. A small change in an actinide's spin doesn't show that the coupling matters little.", "Moments that are too large can reverse the polarisation's sign, as they do in iron.", "r²SCAN puts the magnetic metals Cr, Fe and Co too low in energy beside many of their compounds, so one that has been made can seem unstable, most of all where that element is among its competing phases.", "A partly filled 5f shell has several states in r²SCAN, and a calculation can end in one that is up to 0.1 eV per atom above the lowest, with another gap and another ranking of the magnetic orders. In our tests, r²SCAN's volumes for metals with moments on plutonium ran from 6% too small to 10% too large.", "The moments on plutonium are the spins alone, without the orbital moment, which opposes the spin and is usually as large or larger. The real moments on plutonium, and their order, may be quite different, and in many such metals they vanish. With five 5f electrons plutonium's real moment is about 1 μB at most, and with six it is zero, so a larger spin here doesn't mean a larger real moment.", "The fillings of the 5f orbitals in these states weren't compared, so some of the difference between them may not be a coupling of the spins.", "In our tests r²SCAN made most magnetic metals' net moments too large, a few by over half. A weak moment can be several times too large, and even a large one may not be real.", "DFT can miss strong correlation in the 5f bands of plutonium, so the real states at the Fermi level may be quite different."], "caution": "Some of these results are doubtful; see the notes after them.", "values": {"magnetic_order": "ferrimagnetic", "kind_of_order_is_decided_in_this_method": true, "net_moment_μB_per_formula_unit": 1.3, "magnetisation_T": 0.037, "site_moments_μB": {"Pu": [4.94, -4.94], "Fe1": 1.49, "Fe2": [2.13, -2.13]}, "spin_polarisation_at_fermi_level_percent": -7, "with_spin_orbit": {"sizes_of_spin_moments_μB": {"Pu": 4.69, "Fe": {"from": 1.35, "to": 2.15}}, "net_spin_moment_μB_per_formula_unit": 0.98}, "without_it_on_the_same_k_points": {"sizes_of_spin_moments_μB": {"Pu": 4.96, "Fe": {"from": 1.38, "to": 2.17}}, "net_spin_moment_μB_per_formula_unit": 0.92}, "list_of_orders": [{"order": "the ground state's order (spins opposed in none of the Fe2–Pu pairs at 3.48 Å, half of the Fe1–Pu pairs at 3.69 Å and none of the Pu–Pu pairs at 4.22 Å)", "energy_meV_per_magnetic_atom": -134}, {"order": "spins opposed in none of the Fe2–Pu pairs at 3.48 Å, half of the Fe1–Pu pairs at 3.69 Å and all of the Pu–Pu pairs at 4.22 Å", "energy_meV_per_magnetic_atom": -126}, {"order": "spins opposed in 1/4 of the Fe2–Pu pairs at 3.48 Å, 1/4 of the Fe1–Pu pairs at 3.69 Å and half of the Pu–Pu pairs at 4.22 Å", "energy_meV_per_magnetic_atom": -100}, {"order": "spins opposed in all of the Fe2–Pu pairs at 3.48 Å, half of the Fe1–Pu pairs at 3.69 Å and all of the Pu–Pu pairs at 4.22 Å", "energy_meV_per_magnetic_atom": -64}, {"order": "parallel spins", "energy_meV_per_magnetic_atom": 0}]}, "structure": {"cell": {"a": 6.048, "c": 11.167}, "sites": [["Pu", "4i", 0, 0.5, 0.1913], ["Fe", "1a", 0, 0, 0], ["Fe", "2e", 0, 0.5, 0.5], ["Al", "2g", 0, 0, 0.2116], ["Al", "2h", 0.5, 0.5, 0.1926], ["Al", "4j", 0.2754, 0.2754, 0], ["Al", "8r", 0.2517, 0.2517, 0.3809]], "relaxed_in": "r²SCAN", "starting_structure": "a calculated one from the Alexandria database"}, "ground_state": {"method": "r²SCAN", "program": "dft", "energy_above_hull_meV_per_atom": 19}, "notes_on_the_results": {"notes": ["By their coarse meshes of k-points, the list's energies can be several meV off.", "The polarisation is averaged over about 0.1 eV, and is negative since it favours the minority spin.", "Spins are parallel out to 3.45 Å, and opposed in half of the Fe1–Pu pairs at 3.70 Å and in 4/5 of the Pu–Pu pairs at 4.28 Å.", "This is the lowest state found from 35 collinear starts. The list's distances and energies, per Pu or Fe atom, are from rougher runs with fewer k-points, on the structure relaxed from parallel spins. With the two compared states relaxed and with the full k-points, this state lies 140 meV per Pu or Fe atom below parallel spins. The list leaves out further states, from −92 up.", "In its magnetic order, a distortion shifts atoms by up to 0.01 Å, which is averaged out in the structure that is given."]}}